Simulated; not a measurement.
{"formula": "Sr5Ta4O15", "space_group": "P-3c1", "property": "a calculation that gave no result", "of": {"calculation": "a search for hops in a learned potential", "settings": {"ion": "Sr", "by": "interstitial"}}, "method": {"name": "a search for hops in a learned potential, for the crystal as relaxed in r²SCAN", "program": "UPET 0.3.1, and the DFT code"}, "notes": ["The remaining notes are on the crystal's structure and ground state.", "In a wide-gap oxide of Ti, V, Nb, Ta, Mo or W, the gap in r²SCAN is typically 0 to 15% below the measured edge of absorption, by our tests."], "caution": "The crystal's structure or ground state is in some doubt; see the notes after the results.", "structure": {"cell": {"a": 5.661, "c": 23.057}, "sites": [["Sr", "2a", 0, 0, 0.25], ["Sr", "4d", "1/3", "2/3", 0.0281], ["Sr", "4d", "1/3", "2/3", 0.3601], ["Ta", "4c", 0, 0, 0.0921], ["Ta", "4d", "1/3", "2/3", 0.1978], ["O", "6f", 0.4594, 0, 0.25], ["O", "12g", 0.1012, 0.3317, 0.4439], ["O", "12g", 0.1209, 0.3304, 0.6546]], "relaxed_in": "r²SCAN", "starting_structure": "a calculated one from the Materials Project"}, "ground_state": {"method": "r²SCAN", "program": "dft", "energy_above_hull_meV_per_atom": 0, "magnetic_order": "none"}, "notes_on_the_results": {"notes": ["No barrier is given for interstitial Sr in all three directions, since the search in the learned potential failed to reach the saddle of a hop that may decide the barrier, and a second search, in PET-OMat, gave no sound path either. So DFT had no sound path to calculate. The search ran in the learned potential PET-MAD, in a supercell of 144 atoms that repeats every 9.8 Å, with the crystal's lattice held. The interstitial and its saddles were then relaxed again in a cell of 288 atoms (9.8 Å), whose energies are given. The potential has no notion of charge. The interstitial can rest in several forms. Form A is a pair of Sr atoms 2.88 Å apart that share one Sr2 site. Form B, which is 0.19 eV higher, is a pair of Sr atoms 2.68 Å apart that share one Sr2 site. Form C, which is 0.43 eV higher, is spread out, with 3 Sr atoms off their sites in place of 2, whose sites span 3.52 Å. Form D, which is 0.49 eV higher, is a pair of Sr atoms 2.78 Å apart that share one Sr2 site (1 atom of O has moved 1.0 Å). Form F, which is 3.44 eV higher, is a pair of Sr atoms 2.55 Å apart that share one Sr1 site. Form E is 1.23 eV higher. Energies are counted from the interstitial's lowest form. The interstitial's lowest hops are one from form A to form B, of 1.10 Å, with its saddle at 0.32 eV; one from form B to form C, of 1.09 Å, at 0.43 eV; one from form A to form C, in which 2 atoms move, but not in step, by 1.09 and 0.79 Å, at 0.43 eV; one from form A to form D, of 0.91 Å, at 0.54 eV; one from form B to form D, of 1.25 Å, at 0.58 eV. Of 120 candidate hops, 30 were followed to a saddle, and 20 of those proved to be several hops in a row. The search dropped 40 of the 120 beforehand, for lying over about 5 eV halfway or for sliding to another resting place. As the potential relaxes them, without DFT, the hops that it followed to a saddle cross the crystal in all three directions at 3.62 eV, which is at best an upper limit. That figure doesn't count as a value. Halfway along, and roughly relaxed by the potential in the smaller cell, 2 hops whose saddles weren't reached lie at 0.61 eV and 2.03 eV (though its saddle is probably over 3.17). The search broke down there, so that is no result. One of their bands had its highest image at 3.91 eV when given up, which is no result either. The search was then repeated with PET-OMat as the potential. As the potential relaxes them, without DFT, the hops that it followed to a saddle cross the crystal in all three directions at 3.41 eV, which is at best an upper limit. That figure doesn't count as a value. As the potential relaxes it, a form of the interstitial has equivalent places 0.6 Å apart, which the search counts as one. No saddle was sought for the step between them, so if the path needs that step, the barrier may be higher. Halfway along, and roughly relaxed by the potential in the smaller cell, 4 hops whose saddles weren't reached lie at 0.12 eV (though its saddle is probably over 0.37), 0.51 eV, 0.55 eV and 1.21 eV (though its saddle is probably over 3.05). The search broke down there, so that is no result. One of their bands had its highest image at 30.49 eV when given up, which is no result either. Every barrier, place, length and energy here, but the perfect crystal's, comes from structures that the learned potential relaxed and DFT didn't. The potential's own figures are also in doubt, since the interstitial's forms shift against each other by 0.21 eV between supercells of 144 and 288 atoms. Fixed settings of the search for hops, unless a run says otherwise: BFGS relaxes the defect's forms to 0.015 eV/Å or for 150 steps, whichever comes first. Each hop is first relaxed halfway along, in up to 5 of the roomiest ways past the atoms in between. Only hops that may bear on a barrier, and a few more, get a band, by one of those ways. Another way gets one only if its middle lies below that band's top, so a lower way can be missed. A band starts with 5 to 9 images between its ends, and has springs of 1 eV/Å² and the improved tangent. FIRE moves it to 0.3 eV/Å or for 25 steps, and then, with its top image climbing and looser limits for the others, to 0.04 eV/Å or for 80 steps. A band that passes a resting place is split there. A top image that hasn't settled is then moved on its own, by BFGS. A hop is given up if its ends relax to other places, if over 0.12 eV/Å is left on its top image, or if an atom jumps over 2.2 Å between images. In a larger cell BFGS relaxes each form and saddle to 0.01 eV/Å or for 110 steps, with a saddle kept from moving along its unstable mode, or along its band if none is found. It counts as lost there if its fastest atom's distance to one of its 4 nearest neighbours changes by over 0.3 Å. Any band still running 120 minutes into the search is stopped, and so is any relaxation at 180 minutes. Fixed settings of the denser bands in PET-MAD: up to 12 hops that still have no saddle, and may decide the easiest path or the barrier that was asked for, get such bands from two starts, and keep the lower. Those have 7 to 35 images between their ends, whatever number the run has set, and springs of 5 eV/Å². FIRE moves them whole for up to 250 steps, and only then do their top images climb, by BFGS. They are given up 220 minutes into the search, and in this potential the search's other two limits on time are 180 minutes longer than usual. Within one search, any second potential only recalculates the energies, with no atom moved, and its figures aren't given here.", "The remaining notes are on the crystal's structure and ground state.", "Learned potentials relaxed some other structures of this formula and put them higher, and DFT didn't calculate them, so one may still be lower."]}, "run_times": {"this_calculation": ["The learned potential PET-MAD, relaxations and nudged elastic bands for an interstitial's hops, then single points of the smaller cell in PET-OMat (145 atoms, at least 30 paths, minima and saddles relaxed again with 289 atoms): 5.3 h on 16 vCPUs (AMD EPYC).", "The learned potential PET-OMat, relaxations and nudged elastic bands for an interstitial's hops, then single points of the smaller cell in PET-MAD (145 atoms, at least 61 paths, minima and saddles relaxed again with 289 atoms): 5.3 h on 16 vCPUs (AMD EPYC).", "Together these used 170 vCPU-hours."]}}